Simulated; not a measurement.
{"formula": "LiSrBO3", "space_group": "P2_1/c", "property": "relaxed structure and ground state", "method": {"name": "vdW-DF-cx", "program": "VASP 6.6.1", "in_general": "The crystal is relaxed with density functional theory in VASP, a plane-wave PAW code, using vdW-DF-cx, a nonlocal van der Waals functional, with spin. DFT starts from a learned potential's guess (PET-MAD or PET-OMat) where that lies near the starting structure, and from the starting structure too where the guess goes far. A few collinear magnetic orders are tried wherever a moment survives, and the relaxation keeps the starting symmetry unless such an order lowers it. All this is at 0 K, for perfectly ordered crystals, without zero-point energy, spin–orbit coupling or a Hubbard U. VASP gives the energies, forces and stresses, and our own optimiser moves the atoms and the cell, with the stress corrected for the finite cutoff."}, "values": {"volume_Å3_per_atom": 11.68, "density_g_per_cm3": 3.64, "formation_energy_eV_per_atom": -2.743, "band_gap_eV": 4.59, "least_direct_gap_eV": 4.85, "magnetic_order": "none"}, "structure": {"cell": {"a": 6.437, "b": 6.725, "c": 7.672, "beta": 122.47}, "sites": [["Li", "4e", 0.0931, 0.0915, 0.1951], ["Sr", "4e", 0.3337, 0.6242, 0.1355], ["B", "4e", 0.2386, 0.1351, 0.9261], ["O", "4e", 0.0598, 0.1124, 0.7158], ["O", "4e", 0.261, 0.5115, 0.5627], ["O", "4e", 0.3873, 0.198, 0.4944]], "relaxed_in": "vdW-DF-cx", "starting_structure": "a measured one from the Crystallography Open Database", "before_relaxation": {"space_group": "P2_1/c", "cell": {"a": 6.48, "b": 6.68, "c": 7.702, "beta": 123.11}, "sites": [["Li", "4e", 0.0928, 0.0914, 0.193], ["Sr", "4e", 0.3344, 0.6238, 0.1324], ["B", "4e", 0.2384, 0.1326, 0.927], ["O", "4e", 0.0618, 0.1105, 0.7178], ["O", "4e", 0.2596, 0.5103, 0.5633], ["O", "4e", 0.3867, 0.2007, 0.494]]}}, "measured": ["Measured at an unlisted temperature: a = 6.480 Å, b = 6.680 Å, c = 7.702 Å and β = 123.11° (Cheng et al., Chemistry of Materials 13, 1841, 2001; COD 4001744). The relaxed volume is 0.3% larger. In the measured cell, the relaxed fractional coordinates put every atom within 0.03 Å of its measured place."], "notes_on_the_results": {"notes": ["Relaxed LiSrBO₃: space group P2_1/c, 24 atoms in the primitive cell, 11.68 Å³ per atom, 3.64 g/cm³", "Neighbours: Li has 5 O at 1.96 to 2.17 Å. Sr has 7 O at 2.50 to 2.69 Å. B has 3 O (1 at 1.38, 1 at 1.39 and 1 at 1.40 Å). O1 has 1 B at 1.40 Å, 2 Li at 2.01 and 2.02 Å and 2 Sr at 2.52 and 2.68 Å. O2 has 1 B at 1.39 Å, 2 Li at 1.96 and 2.13 Å and 2 Sr at 2.50 and 2.55 Å. O3 has 1 B at 1.38 Å, 1 Li at 2.17 Å and 3 Sr (2 at 2.53 and 1 at 2.69 Å). The shortest Li–B distance is 2.37 Å, Li–Li 2.84 Å, Sr–B 2.99 Å, Li–Sr 3.19 Å and Sr–Sr 3.87 Å.", "Formation energy: −2.743 eV per atom, from bcc Li (space group Im-3m), fcc Sr (space group Fm-3m), α-rhombohedral B (space group R-3m) and O₂ molecules.", "Magnetism: no moments survive from a start with parallel spins.", "Band gap (vdW-DF-cx): 4.59 eV, indirect, from the zone-boundary point k = (0.5, 0, 0) to Γ. The least direct gap is 4.85 eV, at a point near k = (0.02, 0, 0.06). Here k is in the reciprocal axes of the conventional cell."]}, "run_times": {"this_calculation": ["The learned potential PET-MAD, first guess at the structure, which DFT may not use (24 atoms): 10 s on 4 vCPUs (Intel Xeon).", "VASP, vdW-DF-cx single point, 2 runs (24 atoms): 1.8 min (72 k-points) and 2.9 min (3×3×3 k-mesh, spin-polarised, light settings) on 32 vCPUs (AMD EPYC).", "The learned potential PET-OMat, finite-difference Hessian to precondition DFT's relaxation (24 atoms): 10 s on 4 vCPUs (AMD EPYC).", "VASP, vdW-DF-cx relaxation (24 atoms, 3×3×3 k-mesh, 5 steps): 3.9 min on 32 vCPUs (AMD EPYC).", "VASP, vdW-DF-cx single point with band energies (24 atoms, 36 k-points, bands at 109 k-points): 3.4 min on 32 vCPUs (Intel Xeon).", "Together these used 6.4 vCPU-hours."]}}